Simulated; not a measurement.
{"formula": "Ir5ZnGa4", "space_group": "P4/mmm", "property": "electric field gradients and quadrupole couplings", "method": {"name": "r²SCAN", "program": "dft", "known_error": "These runs use's own PAW data, which differ from the ground state's."}, "notes": ["The gradients are for atoms at rest. Vzz is the tensor's principal value of largest size. A coupling is the size of eQVzz/h, for the isotope's tabulated quadrupole moment Q (Stone, IAEA, INDC(NDS)-0833, 2021). A site's number counts its element's sites in the structure's order.", "Spin–orbit coupling is left out, which can move the gradients at and beside Ir. In our tests it moved some heavy elements' by next to nothing, and Bi's in Bi₂Se₃ by over half."], "caution": "Some of these results are doubtful; see the notes after them.", "structure": {"cell": {"a": 3.02, "c": 15.078}, "sites": [["Ir", "1a", 0, 0, 0], ["Ir", "2g", 0, 0, 0.1996], ["Ir", "2g", 0, 0, 0.3979], ["Zn", "1d", 0.5, 0.5, 0.5], ["Ga", "2h", 0.5, 0.5, 0.1011], ["Ga", "2h", 0.5, 0.5, 0.3042]], "relaxed_in": "r²SCAN", "starting_structure": "a calculated one from the Alexandria database"}, "values": {"sites": {"Ir1": {"Vzz_1e21_V_per_m2": -1.96, "asymmetry": 0.0, "Vzz_axis": "along c", "isotope": "191Ir", "quadrupole_coupling_size_MHz": 38.6, "highest_NQR_line_MHz": 19.3}, "Ir2": {"Vzz_1e21_V_per_m2": -2.24, "asymmetry": 0.0, "Vzz_axis": "along c", "isotope": "191Ir", "quadrupole_coupling_size_MHz": 44.2, "highest_NQR_line_MHz": 22.1}, "Ir3": {"Vzz_1e21_V_per_m2": 1.93, "asymmetry": 0.0, "Vzz_axis": "along c", "isotope": "191Ir", "quadrupole_coupling_size_MHz": 38.1, "highest_NQR_line_MHz": 19.0}, "Zn": {"Vzz_1e21_V_per_m2": 0.86, "asymmetry": 0.0, "isotope": "67Zn", "quadrupole_coupling_size_MHz": 2.54, "highest_NQR_line_MHz": 0.761}, "Ga1": {"Vzz_1e21_V_per_m2": 0.07, "asymmetry": 0.0, "isotope": "69Ga", "quadrupole_coupling_size_MHz": 0.295, "highest_NQR_line_MHz": 0.148}, "Ga2": {"Vzz_1e21_V_per_m2": -0.04}}}, "ground_state": {"method": "r²SCAN", "program": "dft", "energy_above_hull_meV_per_atom": 13, "magnetic_order": "none"}, "notes_on_the_results": {"notes": ["At Ir1, a coarser mesh of k-points changes the gradient by 13%.", "By Löwdin's projections in the DFT code, Ir1's d orbitals hold 8.14 electrons, and dxy + dx²−y² − (dxz + dyz)/2 − dz² is 0.00, with z along the axis of Vzz; Ir2's d orbitals hold 8.14 electrons, and dxy + dx²−y² − (dxz + dyz)/2 − dz² is 0.00, with z along the axis of Vzz; Ir3's d orbitals hold 8.30 electrons, and dxy + dx²−y² − (dxz + dyz)/2 − dz² is −0.02, with z along the axis of Vzz. These counts move charge from anions to cations, so they compare only between sites with like neighbours, and to about 0.03 electron. A positive imbalance makes Vzz more positive, but uneven p orbitals, which aren't counted, often outweigh it.", "The gradient at Ir1, Ir2 and Ir3 is less sure than the known error says.", "At Zn, Ga1 and Ga2, a coarser mesh of k-points may change the gradient by up to a quarter, or by 0.04 × 10²¹ V/m² where it is small.", "At Ga2 the asymmetry comes out as 0.00, and 69Ga's coupling and highest NQR line as 0.154 and 0.077 MHz. Only Vzz is given as a value, and it shows only that the gradient is near zero, since in a metal so small a one may be mostly the k-mesh's noise."]}, "run_times": {"this_property": ["r²SCAN single point with electric field gradients (10 atoms, 2,888 k-points): 2.4 min on 4 vCPUs (Intel Xeon).", "r²SCAN single point with electric field gradients on a coarser k-mesh as a check (10 atoms, 1,350 k-points): 23 s on 4 vCPUs (Intel Xeon).", "r²SCAN single point (10 atoms, 676 k-points): 31 s on 4 vCPUs (AMD EPYC).", "Together these used 13 vCPU-minutes."]}}